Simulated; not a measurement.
{"formula": "Ca8Mg2Ir", "space_group": "C2/m", "property": "Bader charges", "method": {"name": "r²SCAN, with Bader's analysis of the density", "program": "our DFT code", "known_error": "In our tests on over 100 crystals, our DFT code's and VASP's mean charges of an element differed by 0.01 e in the median, and by about 0.3 e at most, in perchlorates, where our DFT code's match a calculation with all the electrons."}, "notes": ["Sites are numbered by element in the order of the structure's list, and are given only where an element's atoms differ by 0.05 e or more.", "A Bader charge is not an oxidation state: in a salt it's usually smaller, and in an alloy it also counts how the atoms share the space.", "Our own script averages the atoms' charges, and gives any maximum of the density on a bond between two like atoms of a non-metal or metalloid to those atoms.", "Electrons between the atoms, as in an electride, count as an atom's unless the density has a maximum there.", "The values leave out spin–orbit coupling."], "structure": {"cell": {"a": 19.35, "b": 5.663, "c": 7.212, "beta": 110.55}, "sites": [["Ca", "4i", 0.0912, 0, 0.4019], ["Ca", "4i", 0.1366, 0, 0.946], ["Ca", "4i", 0.292, 0, 0.7192], ["Ca", "4i", 0.4855, 0, 0.2081], ["Mg", "4i", 0.3185, 0, 0.2781], ["Ir", "2a", 0, 0, 0]], "relaxed_in": "r²SCAN", "starting_structure": "a calculated one from the Alexandria database"}, "values": {"mean_charges_e": {"Ca": 1.11, "Mg": -2.55, "Ir": -3.77}, "charges_of_unlike_sites_e": {"Ca1": 1.08, "Ca2": 1.11, "Ca3": 1.1, "Ca4": 1.14}, "mean_basin_volumes_Å3": {"Ca": 20.5, "Mg": 70.3, "Ir": 65.5}}, "ground_state": {"method": "r²SCAN", "program": "our DFT code", "energy_above_hull_meV_per_atom": 62, "magnetic_order": "none"}, "run_times": {"this_property": ["Our DFT code, r²SCAN single point with Bader charges (11 atoms, 243 k-points): 14 s on 16 vCPUs (AMD EPYC)."]}}